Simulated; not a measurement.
{"formula": "Sr2ScTiO6", "space_group": "C2/m", "property": "Bader charges", "method": {"name": "r²SCAN, with Bader's analysis of the density", "program": "our DFT code", "known_error": "In our tests on over 100 crystals, our DFT code's and VASP's mean charges of an element differed by 0.01 e in the median, and by about 0.3 e at most, in perchlorates, where our DFT code's match a calculation with all the electrons."}, "notes": ["A Bader charge is not an oxidation state: in a salt it's usually smaller, and in an alloy it also counts how the atoms share the space.", "Our own script averages the atoms' charges, and gives any maximum of the density on a bond between two like atoms of a non-metal or metalloid to those atoms.", "Electrons between the atoms, as in an electride, count as an atom's unless the density has a maximum there.", "The remaining notes are on the crystal's structure and ground state.", "r²SCAN can give a metal moments that are too large, or that the real one lacks, and can choose the wrong order."], "caution": "The crystal's structure or ground state is in some doubt; see the notes after the results.", "values": {"mean_charges_e": {"Sr": 1.63, "Sc": 2.07, "Ti": 2.35, "O": -1.28}, "mean_basin_volumes_Å3": {"Sr": 16.3, "Sc": 7.9, "Ti": 6.6, "O": 13.5}}, "structure": {"cell": {"a": 9.79, "b": 5.649, "c": 5.671, "beta": 125.34}, "sites": [["Sr", "4i", 0.2497, 0, 0.7479], ["Sc", "2a", 0, 0, 0], ["Ti", "2d", 0, 0.5, 0.5], ["O", "4i", 0.2579, 0, 0.2162], ["O", "8j", 0.0216, 0.2574, 0.2797]], "relaxed_in": "r²SCAN", "starting_structure": "a calculated one from the Alexandria database"}, "ground_state": {"method": "r²SCAN", "program": "our DFT code", "energy_above_hull_meV_per_atom": 60, "magnetic_order": "ferromagnetic"}, "notes_on_the_results": {"notes": ["The remaining notes are on the crystal's structure and ground state.", "The crystal's carriers and moments are those of holes in its anions' p bands. A functional without exact exchange spreads such holes too far, and so can a hybrid on the same symmetric structure. A real crystal would probably trap them, on single anions or in bonds between two, and not be a magnetic metal."]}, "run_times": {"this_property": ["Our DFT code, r²SCAN single point with Bader charges (10 atoms, 700 k-points, spin-polarised): 30 s on 16 vCPUs (AMD EPYC)."]}}